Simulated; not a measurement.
{"material": "amorphous SiO₂/largely crystalline HfO₂ with an oxide layer of 75% Mg and 25% Ca", "family": "dipole layers between amorphous silica and largely crystalline hafnia", "design": {"dopant": "Mg", "codopant": "Ca", "share": 25}, "added_cations_1e14_per_cm2": {"Ca": 1.81, "Mg": 5.44}, "method": "Learned potentials made this structure. NEP89 quenched the two films, and PET-MAD relaxed them, and then, with every mass set to 25 u, melted the middle of the stack at 5000 K, held it at 3200 K for 4.5 ps, cooled it to 1400 K in 9 ps and then to 100 K, and relaxed it. r²SCAN at 500 eV (PAW, Γ point, dipole correction) then relaxed it for up to 12 steps, towards 0.12 eV/Å. Atoms tagged 0 stayed where the potentials put them, and those tagged 2 moved as one body. The undoped stacks' and crystalline oxides' values were calculated beforehand in the DFT code, with the same PAW files. A threshold shift is the vacuum step of a blank, which is the same stack with a layer of HfO₂, less this stack's.", "check_against_measurements": "This method missed its check: for six elements, differences between mean shifts were 0.32 V off, where 0.25 was allowed and predicting no change gives 0.44. That supports a large change's direction, and not its size. The other quantities are unchecked. No measured shift was compared for Ca.", "limits": "There is no silicon channel, gate metal or fixed charge, and the layer was put at the interface by hand. The potentials have no explicit long-range electrostatics. PET-MAD's energies favour large dipoles more than r²SCAN's do, so it probably exaggerates differences between layers. The slab's free faces can set its gap. The melt's height is fixed by an assumed volume for each oxide, which the added thickness mostly repeats.", "note": "This is one small glass. Its step scatters from glass to glass by 0.6 to 1.2 V, depending on the layer, so only the mean of many is a prediction. A state's shares are as the DFT code divides it among the atoms, and another division would give other shares.", "zero_of_the_shifts": "The blank only adds HfO₂ to HfO₂, which should shift nothing, yet its vacuum step lies 0.26 ± 0.05 V from that of the stack with no layer, for an unknown cause. So the zero of these shifts is unsure by about that much, and those from the blank were mostly more negative than the measured ones.", "threshold_shift_of_all_cells_V": {"mean": -0.391, "standard_error": 0.074, "cells": 128, "mean_from_the_stack_with_no_layer": -0.126}, "r2SCAN": {"vacuum_step_hafnia_less_silica_eV": -0.013, "slab_gap_eV": 3.896, "highest_filled_state_shares": {"O": 0.96, "Si": 0.02, "Hf": 0.01, "Mg": 0.02, "Ca": 0.0}, "lowest_empty_state_shares": {"O": 0.66, "Si": 0.22, "Hf": 0.06, "Mg": 0.05, "Ca": 0.01}, "threshold_shift_V": -1.511, "largest_force_left_eV_per_angstrom": 0.062, "dopants": {"Ca": {"effective_coordination_number": 4.07, "oxygen_bond_angstrom": 2.371, "share_of_its_oxygens_on_Si": 0.33, "share_of_its_oxygens_on_Hf": 0.67}, "Mg": {"effective_coordination_number": 4.01, "oxygen_bond_angstrom": 2.027, "share_of_its_oxygens_on_Si": 0.75, "share_of_its_oxygens_on_Hf": 0.5}}, "Si_O_Si_bridges": 39, "oxygens_on_one_Si": 18, "O_O_bonds": 0}, "structure_from_the_learned_potentials": {"cell_angstrom": [10.5, 10.5, 28.0], "elements": "O Si Si O O O Si O O O O Si O Si Si O Si Si O O O Si Si O O O O O O O O O Si O O O Si Si O O O Si O O O O Si O Si O Si O O O O Si O O Si Si O O Si Si O O Si O Si O O O Hf O O Hf O O Hf O O O Hf Hf Hf O O Hf O O Hf O O Hf O O O Hf O O O O O O Hf Hf O O O O O O O O O O O Hf Hf O O O O O O Hf Hf O O Hf O O Hf Hf Hf O O O O Hf O Hf Hf Hf O O Mg O Ca O Mg Mg Mg O O O Mg O Mg Ca", "tags": "1101111001111010111110111011011110010100000000110000011001111100100100001221221122211221221112221111111221112112122212211121221222112222211112211111111111111111", "positions_angstrom": [[1.136, 2.238, 9.41], [1.531, 8.043, 9.331], [0.545, 3.571, 8.754], [10.473, 2.444, 12.477], [0.106, 4.587, 9.943], [7.857, 2.187, 11.748], [9.525, 0.164, 15.091], [4.433, 6.752, 5.167], [5.133, 9.379, 5.663], [1.13, 9.401, 12.804], [4.856, 5.53, 9.43], [9.91, 5.992, 10.497], [7.612, 9.539, 10.028], [8.955, 9.348, 6.803], [5.086, 3.446, 14.482], [5.259, 4.156, 5.223], [2.131, 6.273, 13.602], [6.269, 9.25, 10.963], [3.559, 8.956, 12.071], [3.45, 1.347, 9.266], [3.771, 2.534, 14.068], [8.358, 6.497, 8.057], [2.201, 9.778, 11.701], [5.715, 1.72, 10.211], [2.612, 3.406, 11.103], [4.256, 7.725, 7.604], [8.603, 6.391, 9.636], [1.84, 4.685, 13.799], [6.817, 6.023, 7.981], [0.648, 0.2, 15.014], [9.646, 5.625, 12.014], [6.46, 2.636, 14.56], [4.893, 0.649, 9.289], [9.848, 2.943, 7.779], [9.446, 10.3, 8.017], [3.207, 7.383, 14.321], [4.066, 5.213, 5.601], [2.429, 1.996, 10.39], [5.896, 3.523, 7.633], [5.955, 1.586, 5.708], [10.474, 4.151, 5.49], [6.244, 3.152, 6.087], [1.408, 8.662, 7.84], [2.59, 8.597, 5.6], [10.284, 9.016, 5.878], [8.441, 7.936, 7.377], [7.158, 2.418, 10.28], [9.609, 0.415, 10.883], [6.064, 0.06, 6.321], [7.864, 3.404, 5.901], [1.165, 8.214, 6.307], [2.559, 4.74, 5.153], [1.379, 4.453, 7.656], [8.032, 1.588, 9.2], [2.367, 0.883, 11.583], [1.242, 4.994, 6.105], [0.971, 6.608, 6.136], [2.76, 6.909, 9.415], [9.322, 1.443, 12.163], [8.734, 0.15, 9.508], [5.001, 9.721, 10.039], [6.984, 4.0, 9.893], [9.262, 3.897, 6.565], [3.867, 6.323, 8.394], [1.882, 9.32, 10.185], [5.434, 0.229, 7.821], [4.122, 8.143, 6.006], [0.344, 7.246, 10.028], [6.134, 4.733, 8.694], [9.126, 5.378, 7.207], [7.634, 10.082, 6.164], [3.843, 5.244, 7.2], [4.939, 8.843, 13.579], [5.671, 7.676, 21.03], [5.67, 10.399, 20.837], [4.495, 10.452, 16.514], [9.171, 7.675, 21.029], [7.423, 5.19, 22.791], [9.363, 8.415, 19.011], [7.56, 9.13, 19.221], [9.173, 10.399, 20.837], [0.42, 2.749, 22.841], [9.171, 3.897, 22.418], [9.115, 2.063, 18.124], [5.478, 2.524, 18.668], [3.92, 5.19, 22.792], [9.169, 2.425, 21.029], [1.999, 7.597, 18.176], [3.92, 7.998, 22.844], [7.42, 2.748, 22.847], [7.125, 8.209, 15.852], [7.455, 6.556, 19.241], [5.998, 9.97, 14.962], [9.172, 9.146, 22.42], [0.422, 7.998, 22.843], [0.422, 10.44, 22.794], [5.886, 9.167, 17.248], [2.106, 0.386, 18.554], [6.08, 6.728, 17.115], [8.796, 7.559, 17.286], [6.204, 7.466, 14.269], [9.061, 1.054, 16.389], [0.47, 1.736, 18.979], [0.42, 5.19, 22.792], [2.172, 3.896, 22.418], [4.441, 5.301, 17.45], [2.442, 5.788, 17.429], [2.638, 1.09, 16.774], [7.421, 10.439, 22.794], [4.09, 6.954, 19.076], [5.422, 1.56, 17.003], [9.173, 5.15, 20.834], [3.883, 3.814, 18.63], [2.172, 10.398, 20.837], [5.672, 5.15, 20.836], [5.672, 2.425, 21.031], [7.427, 1.773, 19.123], [5.672, 3.896, 22.418], [7.42, 6.561, 21.318], [3.232, 9.293, 17.866], [6.354, 4.238, 17.914], [0.374, 6.816, 19.187], [2.172, 2.424, 21.029], [8.195, 6.07, 15.493], [3.921, 2.749, 22.844], [3.921, 1.31, 21.32], [7.864, 5.494, 17.489], [7.422, 7.998, 22.845], [2.17, 5.15, 20.835], [2.171, 9.146, 22.419], [9.227, 3.966, 17.739], [1.089, 8.035, 16.432], [0.42, 6.56, 21.317], [5.672, 9.146, 22.42], [0.42, 1.31, 21.318], [2.171, 7.676, 21.027], [3.921, 10.44, 22.795], [3.442, 9.977, 14.729], [8.919, 9.126, 15.188], [1.687, 8.834, 14.669], [0.595, 9.421, 18.682], [7.42, 1.31, 21.32], [3.92, 6.561, 21.317], [5.968, 7.968, 18.856], [5.879, 7.756, 11.484], [3.86, 1.229, 19.249], [2.348, 1.444, 14.829], [6.218, 10.083, 12.38], [7.258, 5.576, 13.377], [8.845, 0.722, 13.629], [4.01, 7.185, 11.133], [6.79, 0.959, 13.746], [9.942, 7.161, 15.61], [2.739, 6.158, 12.093], [4.65, 4.381, 15.761], [5.257, 4.524, 13.221], [0.672, 4.173, 12.197], [0.748, 7.056, 14.058], [3.441, 4.126, 12.641], [1.654, 4.118, 18.853]]}, "structure_after_r2SCAN": {"cell_angstrom": [10.5, 10.5, 28.0], "elements": "O Si Si O O O Si O O O O Si O Si Si O Si Si O O O Si Si O O O O O O O O O Si O O O Si Si O O O Si O O O O Si O Si O Si O O O O Si O O Si Si O O Si Si O O Si O Si O O O Hf O O Hf O O Hf O O O Hf Hf Hf O O Hf O O Hf O O Hf O O O Hf O O O O O O Hf Hf O O O O O O O O O O O Hf Hf O O O O O O Hf Hf O O Hf O O Hf Hf Hf O O O O Hf O Hf Hf Hf O O Mg O Ca O Mg Mg Mg O O O Mg O Mg Ca", "tags": "1101111001111010111110111011011110010100000000110000011001111100100100001221221122211221221112221111111221112112122212211121221222112222211112211111111111111111", "positions_angstrom": [[1.181, 2.262, 9.403], [1.577, 8.06, 9.329], [0.545, 3.571, 8.754], [10.644, 2.637, 12.209], [0.157, 4.646, 9.9], [8.011, 2.203, 11.688], [10.075, 0.278, 14.933], [4.433, 6.752, 5.167], [5.133, 9.379, 5.663], [1.246, 9.396, 12.73], [4.869, 5.538, 9.423], [9.974, 6.034, 10.489], [7.706, 9.563, 9.953], [8.955, 9.348, 6.803], [5.569, 3.569, 14.281], [5.259, 4.156, 5.223], [2.608, 6.241, 13.574], [6.398, 9.349, 10.914], [3.705, 9.056, 12.176], [3.506, 1.4, 9.22], [4.31, 2.558, 13.932], [8.358, 6.497, 8.057], [2.349, 9.814, 11.674], [5.771, 1.758, 10.215], [2.753, 3.451, 11.044], [4.256, 7.725, 7.604], [8.651, 6.396, 9.63], [2.297, 4.658, 13.789], [6.817, 6.023, 7.981], [1.206, 0.332, 14.841], [9.812, 5.679, 12.022], [7.01, 2.866, 14.32], [4.941, 0.695, 9.286], [9.848, 2.943, 7.779], [9.446, 10.3, 8.017], [3.732, 7.344, 14.201], [4.066, 5.213, 5.601], [2.495, 2.04, 10.354], [5.896, 3.523, 7.633], [5.955, 1.586, 5.708], [10.474, 4.151, 5.49], [6.244, 3.152, 6.087], [1.408, 8.662, 7.84], [2.59, 8.597, 5.6], [10.284, 9.016, 5.878], [8.441, 7.936, 7.377], [7.225, 2.444, 10.269], [9.744, 0.473, 10.79], [6.064, 0.06, 6.321], [7.864, 3.404, 5.901], [1.165, 8.214, 6.307], [2.559, 4.74, 5.153], [1.379, 4.453, 7.656], [8.054, 1.608, 9.159], [2.466, 0.922, 11.538], [1.242, 4.994, 6.105], [0.971, 6.608, 6.136], [2.744, 6.878, 9.39], [9.545, 1.553, 12.042], [8.802, 0.199, 9.479], [5.073, 9.775, 10.05], [7.028, 4.017, 9.868], [9.262, 3.897, 6.565], [3.867, 6.323, 8.394], [2.109, 9.295, 10.158], [5.434, 0.229, 7.821], [4.122, 8.143, 6.006], [0.365, 7.334, 10.055], [6.134, 4.733, 8.694], [9.126, 5.378, 7.207], [7.634, 10.082, 6.164], [3.843, 5.244, 7.2], [5.374, 8.816, 13.52], [6.405, 7.736, 20.864], [6.404, 10.459, 20.67], [5.126, 10.523, 16.417], [9.904, 7.735, 20.862], [8.156, 5.249, 22.625], [10.055, 8.479, 18.863], [8.267, 9.206, 19.087], [9.907, 10.459, 20.671], [1.154, 2.809, 22.675], [9.904, 3.956, 22.252], [9.818, 2.157, 17.986], [6.182, 2.589, 18.48], [4.654, 5.25, 22.625], [9.903, 2.485, 20.862], [2.68, 7.676, 18.011], [4.654, 8.058, 22.677], [8.154, 2.808, 22.68], [7.72, 8.284, 15.698], [8.169, 6.631, 19.082], [6.503, 10.001, 14.82], [9.906, 9.206, 22.254], [1.155, 8.058, 22.677], [1.155, 10.5, 22.628], [6.562, 9.267, 17.127], [2.792, 0.446, 18.452], [6.754, 6.821, 16.98], [9.441, 7.646, 17.134], [6.75, 7.508, 14.158], [9.676, 1.169, 16.248], [1.168, 1.805, 18.827], [1.154, 5.25, 22.625], [2.905, 3.956, 22.252], [5.134, 5.394, 17.299], [3.136, 5.885, 17.254], [3.289, 1.184, 16.681], [8.154, 10.498, 22.627], [4.793, 7.02, 18.922], [6.105, 1.64, 16.802], [9.906, 5.209, 20.668], [4.591, 3.893, 18.459], [2.905, 10.458, 20.67], [6.405, 5.21, 20.669], [6.405, 2.485, 20.865], [8.132, 1.869, 18.959], [6.405, 3.956, 22.252], [8.154, 6.621, 21.152], [3.91, 9.357, 17.751], [7.034, 4.311, 17.701], [1.079, 6.875, 19.014], [2.905, 2.484, 20.862], [8.809, 6.128, 15.359], [4.655, 2.809, 22.678], [4.654, 1.369, 21.153], [8.548, 5.566, 17.341], [8.155, 8.057, 22.679], [2.904, 5.209, 20.669], [2.905, 9.205, 22.253], [9.929, 4.051, 17.58], [1.719, 8.144, 16.273], [1.154, 6.62, 21.151], [6.406, 9.206, 22.254], [1.153, 1.37, 21.152], [2.904, 7.736, 20.861], [4.654, 10.5, 22.628], [3.95, 9.993, 14.689], [9.506, 9.235, 15.049], [2.193, 8.901, 14.482], [1.296, 9.483, 18.549], [8.154, 1.37, 21.154], [4.654, 6.621, 21.151], [6.675, 8.053, 18.723], [5.996, 7.881, 11.486], [4.603, 1.282, 19.074], [2.922, 1.483, 14.784], [6.463, 10.205, 12.294], [7.746, 5.458, 13.403], [9.252, 0.835, 13.536], [4.138, 7.343, 11.106], [7.167, 1.07, 13.66], [10.522, 7.232, 15.503], [3.018, 6.123, 12.0], [5.225, 4.516, 15.566], [5.621, 4.603, 12.988], [1.014, 4.31, 12.166], [1.258, 7.064, 13.978], [3.815, 4.107, 12.485], [2.372, 4.193, 18.682]]}, "run_times": ["melt and quench of 2 cells with the learned potential PET-MAD, 64 runs (160 atoms): 2,763 to 6,867 s each on 4 vCPUs (AMD EPYC).", "r²SCAN relaxation, 128 runs (160 atoms): 96 to 1,149 s each on 16 vCPUs (AMD EPYC, Intel Xeon).", "HSE06 single point, 4 runs (160 atoms): 396 to 776 s each on 16 vCPUs (AMD EPYC, Intel Xeon)."]}